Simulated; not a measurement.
{"formula": "MgCo2Ga2", "space_group": "P4/mbm", "property": "magnetic ground state among collinear orders", "method": {"name": "r²SCAN", "program": "dft", "known_error": "On metals of V to Ni other than oxides and halides in our tests, it told rightly whether a magnet has a net moment or is an antiferromagnet in 82 of 96, made strong magnets' net moments 14% too large on average, and gave moments to 13 of 22 that have no magnetic order. Its competing phases and elements may have used any of our builds. Put on one zero, their energies agreed within 0.13 meV per atom in nine of ten, but about one magnetic run in fifty ended in another state."}, "notes": ["The moments are spins alone, and a site's is that within a sphere whose radius is about 0.4 of its atom's shortest bond.", "r²SCAN puts the magnetic metals Cr, Fe and Co too low in energy beside many of their compounds, so one that has been made can seem unstable, most of all where that element is among its competing phases.", "Plain r²SCAN's moments in the antiferromagnetic metals that we tested were about right where the measured ones are large, but 1 to 2 μB too high where those are about 2 μB or less. Plain r²SCAN also gives moments, small or large, to many metals that have no magnetic order."], "caution": "Some of these results are doubtful; see the notes after them.", "values": {"magnetic_order": "antiferromagnetic", "kind_of_order_is_decided_in_this_method": true, "net_moment_μB_per_formula_unit": 0.0, "site_moments_μB": {"Co": [1.23, -1.23], "Ga": [0.03, -0.03]}, "list_of_orders": [{"order": "the ground state's order (spins opposed in none of the Co–Co pairs at 2.79 Å, none at 2.85 Å and all at 3.79 Å)", "energy_meV_per_magnetic_atom": -50}, {"order": "spins opposed in all of the Co–Co pairs at 2.79 Å, none at 2.85 Å and all at 3.79 Å (0.3 μB on Co)", "energy_meV_per_magnetic_atom": -0.3}, {"order": "no moments", "energy_meV_per_magnetic_atom": 0}, {"order": "spins opposed in none of the Co–Co pairs at 2.79 Å, all at 2.85 Å and half at 3.79 Å", "energy_meV_per_magnetic_atom": 10.7}]}, "structure": {"cell": {"a": 6.974, "c": 2.787}, "sites": [["Mg", "2a", 0, 0, 0], ["Co", "4g", 0.1443, 0.6443, 0], ["Ga", "4h", 0.3478, 0.8478, 0.5]], "relaxed_in": "r²SCAN", "starting_structure": "a calculated one from the Alexandria database"}, "ground_state": {"method": "r²SCAN", "program": "dft", "energy_above_hull_meV_per_atom": 97}, "notes_on_the_results": {"notes": ["By their coarse meshes of k-points, the list's energies can be several meV off.", "Another structure of this formula, one from Alexandria in space group P4/mbm too but with its atoms arranged differently, lies 16 meV per atom below the crystal.", "Spins are parallel out to 2.85 Å, and opposed in all of the Co–Co pairs at 3.79 Å and in none at 3.98 Å. The spins form (100) layers 1.5 to 2.0 Å apart, two up and two down.", "This is the lowest state found from 19 collinear starts. The list's distances and energies, per Co, are from rougher runs with fewer k-points, on one structure close to the final one. With the two compared states relaxed and with the full k-points, this state lies 28 meV per Co below the state without moments."]}}